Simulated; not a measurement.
{"formula": "Bi3NiMn2O9", "space_group": "C2/c", "property": "band gap", "method": {"name": "HSE06, without phonons or spin–orbit coupling", "program": "The DFT code, with its own PAW data", "known_error": "In our tests on 44 magnetic insulators of 3d metals, HSE06 missed the measured gap, mostly an edge of absorption, by 0.7 eV on average, and was usually too wide."}, "notes": ["Spin–orbit coupling, which is left out, may narrow or close this gap.", "In our tests on 266 insulators with bismuth, it took 0.45 eV off the gap in the median, and up to 1.7.", "HSE06 can hold up moments and open a false gap in a compound that is really a metal, as many with one d electron or a mixed valence are.", "HSE06 with spin–orbit coupling isn't set up here for magnets.", "The remaining notes are on the crystal's structure and ground state.", "r²SCAN+U can choose the wrong magnetic order, or give one to a crystal that really has none."], "caution": "The crystal's structure or ground state is in some doubt; see the notes after the results.", "values": {"band_gap_eV": 0.19, "gap_type": null, "least_direct_gap_eV": null, "band_gap_with_spin_orbit_eV": null, "sizes_of_the_largest_moments_within_atomic_spheres_μB": {"Mn": 3.36, "Ni": 1.7}}, "structure": {"cell": {"a": 9.452, "b": 5.614, "c": 13.276, "beta": 89.23}, "sites": [["Bi", "4e", 0, 0.0339, 0.25], ["Bi", "8f", 0.179, 0.482, 0.4262], ["Ni", "4a", 0, 0, 0], ["Mn", "8f", 0.1618, 0.4937, 0.1687], ["O", "4e", 0, 0.5828, 0.25], ["O", "8f", 0.0422, 0.2501, 0.1049], ["O", "8f", 0.1189, 0.2514, 0.5678], ["O", "8f", 0.1877, 0.0847, 0.9237], ["O", "8f", 0.2153, 0.2333, 0.2638]], "relaxed_in": "r²SCAN+U (U = 2.4 eV on Ni and 1.7 eV on Mn)", "starting_structure": "a calculated one from the Materials Project"}, "ground_state": {"method": "r²SCAN+U", "program": "dft", "energy_above_hull_meV_per_atom": 68, "band_gap_eV": 0.0, "band_gap_with_spin_orbit_eV": 0.0, "magnetic_order": "ferromagnetic", "kind_of_order_is_decided_in_this_method": false}, "notes_on_the_results": {"notes": ["By itself the majority spin has a gap of 0.19 eV, and the minority spin one of 2.45.", "The band edges were sought over the whole zone, but the least direct gap wasn't.", "HSE06's state is the lowest that the DFT code found in a search among other orbitals, spin states and valences, in the ground state's cell and magnetic order.", "It lies 0.3 meV per atom below the state that HSE06 reaches without a search, which over the whole zone has no gap, or one under 0.05 eV.", "So the result hangs on a very small difference in energy.", "Atoms of Mn whose moments are alike in size in r²SCAN+U, at about 3.15 μB, have from 3.20 to 3.36 μB in it.", "Its electrons have less symmetry than the structure, which wasn't relaxed in that state.", "A distortion would probably widen the gap.", "The search can miss a lower state, and doesn't try orders of the charges or orbitals that need a larger cell.", "The gap is from a k-mesh of 42 points, and is 2% wider on one of 120.", "The remaining notes are on the crystal's structure and ground state.", "The magnetic order is undecided, since the lowest states are too close to rank with confidence.", "The gap depends on the order: in r²SCAN+U and on the same k-points, another state, with opposed spins and no net moment, has a gap of 0.37 eV.", "The crystal comes out as a metal with its U, which suits insulators: a U favours moments, and an order of charges or orbitals that would open a gap can be missed."]}, "run_times": {"this_property": ["HSE06 single point (30 atoms, 42 k-points, spin-polarised): 1.9 min on 16 vCPUs (Intel Xeon).", "HSE06 search for a lower state of the electrons (30 atoms, 42 k-points, spin-polarised): 44 min on 16 vCPUs (Intel Xeon).", "HSE06 single point with a search for the band edges (30 atoms, 42 k-points, spin-polarised): 5.7 min on 16 vCPUs (Intel Xeon).", "HSE06 single point with a search for the band edges, on a denser k-mesh (30 atoms, 120 k-points, spin-polarised): 22 min on 16 vCPUs (Intel Xeon).", "HSE06 single point, repeated for the band edges of the state without a search (30 atoms, 42 k-points, spin-polarised): 5.7 min on 16 vCPUs (Intel Xeon).", "HSE06 single point for the band edges of the state without a search (30 atoms, 42 k-points, spin-polarised): 8.3 min on 16 vCPUs (Intel Xeon).", "Together these used 23 vCPU-hours."]}}